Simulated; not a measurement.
{"property": "formation energy and charge levels of a defect in a 2D semiconductor or insulator", "host": "monolayer InSe (GaSe type)", "formula": "InSe", "defect": "an adatom of Au", "symbol": "Au_ad", "series": ["Adatoms on monolayer InSe, with what is put in changing", "Monolayers with Au as an adatom, with the host changing"], "method": "Plane-wave PAW DFT in our DFT code, on a free-standing monolayer that repeats only in its plane, with no symmetry and no vibrations. r²SCAN+rVV10 made 89 rough relaxations in a cell of 36 sites at one k-point, from different sites, remade bonds, random moves and net spins, and from the lowest neutral shapes among 120 relaxations in the learned potential PET-MAD and in another. r²SCAN+rVV10 relaxed the lowest few at each charge in the main cell of 144 sites at Γ, and HSE06, which has no dispersion here, relaxed the lowest few of those, and each charge's shape at the next. r²SCAN+rVV10 also tried HSE06's lowest. rev-vdW-DF2 relaxed only r²SCAN+rVV10's lowest, or failing that HSE06's. Each of these three functionals has its own lattice, which is held. Forces were brought under 0.025 eV/Å. The charges from −2 to +2 were tried. The screened hybrid is a single point on HSE06's structure. It is r²SCAN with a share of exact exchange that follows the sheet's calculated screening, from 14% at short range to 100% at long range. Spin–orbit coupling is only in the values that name it, which are single points with any moment along the normal. Each listed charge's lowest state in the main cell was tested by our DFT code's search for lower electronic states. A charged cell is corrected to a lone defect by our own form of the dielectric-slab correction (after Komsa and others, Phys. Rev. X 4, 031044), with r²SCAN+rVV10's static polarisabilities and the far atoms' potentials.", "lab_check_and_known_error": "This kind missed its lab check for levels, sites and ionisation energies, and passed it for the type of doping. The levels were measured by tunnelling in Mo and W dichalcogenides on substrates, while these sheets are free, and are themselves uncertain by 0.1 to 0.35 eV. With spin–orbit shifts added, HSE06's one-electron levels missed 21 measured depths by 0.30 eV on average (14% of the gap, against a mark of 10%), mostly by being shallower, and ordered 87% of clearly different pairs rightly. Its charge transition levels missed 12 by 0.29 eV (15%), the screened hybrid's by 0.27 (14%), and both ordered only 55% rightly. HSE06 had the measured type of doping in 24 of 26 cases, and the site, shape or spin in 10 of 14, some of them measured on thicker crystals, and two hosts' ionisation energies missed by 3% on average. Before doubtful measurements were set aside those were 25 of 29, 10 of 15 and, for three hosts, 6%. No formation energy was checked against a measurement. In r²SCAN+rVV10, and mostly in Mo and W dichalcogenides, a cell about twice as large moved formation energies and levels by 0.02 eV on average (under 1% of the mean energy or gap), though a shallow carrier's can move by 0.2. In that functional VASP repeated 49 formation energies to 0.02 eV on average (0.7% of their mean size), and 99 levels to under 0.01 eV (0.3% of the gap). In 59 cases from across this kind, a search with three times the starts found an HSE06 state that was over 0.1 eV lower (4% of a typical gap) at 10 of 195 charges, by up to 0.85 eV, though at none in a Mo or W dichalcogenide.", "definitions": "A defect counts as named while its guests stay near their sites and no other atom leaves its own by most of a bond. Other defects of the same atoms, such as swaps, weren't searched in full. Charge transition levels are thermodynamic, between the lowest shapes and spins found at each charge, and include the weakly screened energy of charging a sheet in vacuum. Of the band gaps, only the screened hybrid's and G₀W₀'s have that energy too, so a level just beyond another method's edge (a negative depth) can be inside a free sheet's gap. The screened hybrid's depths can be a few tenths of an eV too large, as its gap is mostly wider than G₀W₀'s and lacks spin–orbit coupling. A substrate or a dielectric would narrow the gap, and make donors and acceptors shallower. A carrier spreads over the cell if its mean weight on the outer half of the atoms is over 60% of that on all. A charge that is only such a carrier isn't counted, and a method that doesn't hold a charge has no value for its levels. A defect that is positive at mid-gap acts as a donor, and one that is negative as an acceptor, while a neutral one may still be a deep trap. There two charges are given where a level lies within 0.1 eV, and a neutral defect's spread carrier counts as given up. The screening length is 2π times the in-plane polarisability. One-electron levels are Kohn–Sham eigenvalues above that method's valence band, aligned by the far atoms with no charge correction. They're among the ten bands on either side of the last filled one, less those that spread over the cell. Without spin or spin–orbit coupling each holds two electrons. HSE06's solid reservoirs have r²SCAN+rVV10's cells, which are scaled to its own minimum unless they hold layers, chains or molecules. In a limit that is rich in one of the host's elements, the monolayer sets the other's, and no further compound is considered. A method in which the monolayer is unstable against its elements has no such limits. Heights count from the bent sheet, and nearest atoms are in Å from the defect's middle, with z along the normal. Moments are Hirshfeld's. A small v is a vacancy.", "notes": ["At the charge +2, r²SCAN+rVV10 didn't hold a further hole at the defect.", "In r²SCAN+rVV10 the level to the charge -2 lies well inside the conduction band, and isn't listed."], "host_values": {"lattice_constants_Å": {"HSE06": [4.039], "r²SCAN+rVV10": [4.007], "rev-vdW-DF2": [4.049]}, "bonds_in_HSE06_Å": {"In–Se": [2.65], "In–In": [2.8]}, "band_gap_eV": {"HSE06": 2.27, "screened hybrid": 3.18, "r²SCAN+rVV10": 2.07, "rev-vdW-DF2": 1.46, "r²SCAN+rVV10 with spin–orbit coupling": 2.05, "G₀W₀ from r²SCAN, on HSE06's structure": 3.02}, "valence_band_from_the_vacuum_eV": {"HSE06": -6.43, "screened hybrid": -6.95, "r²SCAN+rVV10": -6.27, "rev-vdW-DF2": -6.16, "r²SCAN+rVV10 with spin–orbit coupling": -6.24}, "static_screening_length_in_r²SCAN+rVV10_Å": 40.1, "carriers_trapped_by_the_perfect_sheet": {"about": "In the same cells and methods, the sheet with no defect was searched for a pair of holes or of electrons that traps itself, from joined atoms and broken bonds, and in HSE06 for a single carrier, from a few distortions. A positive depth means that they are lower trapped than in the band, and a negative one that the state is metastable. No barrier to trapping was calculated, and none of this was checked against a measurement.", "states": [{"carriers": "a hole", "structure_in_HSE06": "No bond is made or broken. The largest moment is 0.09 μB, on Se.", "transition": "(+1/0)", "above_the_valence_band_eV": {"HSE06": -0.24, "screened hybrid": 0.2}}, {"carriers": "two holes", "structure_in_HSE06": "One In lies 1.09 Å outwards from a site of In, with 3 Se at 2.52 Å. One In lies 1.09 Å outwards from a site of In, with 3 Se at 2.52 Å. Those two sites are 2.80 Å apart, one above the other.", "transition": "(+2/0)", "above_the_valence_band_eV": {"HSE06": -0.41, "screened hybrid": -0.05, "r²SCAN+rVV10": -0.74}}]}, "formation_energy_eV_per_formula_unit": {"HSE06": -1.29, "r²SCAN+rVV10": -1.2, "rev-vdW-DF2": -0.89}}, "formation_energy_when_neutral_eV": {"from fcc Au": {"HSE06": 2.13, "r²SCAN+rVV10": 2.36, "rev-vdW-DF2": 2.03}}, "energy_released_as_the_free_neutral_atom_joins_the_sheet_eV": {"HSE06": 0.79, "r²SCAN+rVV10": 1.46, "rev-vdW-DF2": 1.34}, "charge_with_the_Fermi_level_at_mid_gap": {"HSE06": "+1", "screened hybrid": "+1", "r²SCAN+rVV10": "+1 or 0", "rev-vdW-DF2": "+1"}, "charges_stable_within_the_gap": {"HSE06": [1, 0, -1], "screened hybrid": [1, 0, -1]}, "charge_transition_levels": [{"transition": "(+1/0)", "from_the_vacuum_eV": {"HSE06": -5.09, "screened hybrid": -5.2, "r²SCAN+rVV10": -5.19, "rev-vdW-DF2": -5.27, "r²SCAN+rVV10 with spin–orbit coupling": -5.19}, "above_the_valence_band_eV": {"HSE06": 1.34, "screened hybrid": 1.75, "r²SCAN+rVV10": 1.08, "rev-vdW-DF2": 0.89, "r²SCAN+rVV10 with spin–orbit coupling": 1.05}, "below_the_conduction_band_eV": {"HSE06": 0.93, "screened hybrid": 1.43, "r²SCAN+rVV10": 0.99, "rev-vdW-DF2": 0.57, "r²SCAN+rVV10 with spin–orbit coupling": 1.0}}, {"transition": "(0/-1)", "from_the_vacuum_eV": {"HSE06": -4.43, "screened hybrid": -4.47, "r²SCAN+rVV10": -4.47, "rev-vdW-DF2": -4.67, "r²SCAN+rVV10 with spin–orbit coupling": -4.47}, "above_the_valence_band_eV": {"HSE06": 2.0, "screened hybrid": 2.47, "r²SCAN+rVV10": 1.79, "rev-vdW-DF2": 1.48, "r²SCAN+rVV10 with spin–orbit coupling": 1.77}, "below_the_conduction_band_eV": {"HSE06": 0.27, "screened hybrid": 0.71, "r²SCAN+rVV10": 0.28, "rev-vdW-DF2": -0.02, "r²SCAN+rVV10 with spin–orbit coupling": 0.27}}], "agreement_of_the_methods": "HSE06, r²SCAN+rVV10 and rev-vdW-DF2 agree on the sign of the formation energy from the elements, and span 0.33 eV, or 14% of the largest. HSE06, screened hybrid, r²SCAN+rVV10 and rev-vdW-DF2 agree on its charge at mid-gap, though a level lies close to there. From the vacuum, the 4 functionals' (+1/0) levels span 0.18 eV, or 8% of HSE06's gap. From the vacuum, the 4 functionals' (0/-1) levels span 0.24 eV, or 11% of HSE06's gap.", "states": [{"charge": 1, "method": "HSE06", "net_spin_μB": 0, "structure": "One Au lies 0.49 Å beyond the sheet's outer plane of atoms, with 2 Se at 2.39 and 2.46 Å and 1 In at 2.68 Å. Of the host's atoms, these have drawn apart: In–Se from 2.65 to 4.15 Å.", "Bader_charges_e": ["Au -0.05"], "one_electron_levels_in_the_gap_eV": {"HSE06": ["2.17: empty, 58% on In, 38% on Se", "2.22: empty, 48% on Se, 47% on In"], "r²SCAN+rVV10 with spin–orbit coupling": ["1.79 (×2): empty"]}, "charge_correction_eV": 0.69, "nearest_atoms": ["Au 0.00 0.00 3.13", "Se 0.96 2.18 3.20", "Se -1.19 -2.12 2.73", "In 1.04 -1.38 1.09", "In -1.06 2.85 1.58", "Se -3.11 1.53 2.69", "In -3.14 -0.79 1.42", "Se 3.01 -2.10 2.62"]}, {"charge": 0, "method": "HSE06", "net_spin_μB": 1, "structure": "One In lies 0.43 Å inwards and 1.01 Å sideways from a site of In, with 1 Se at 2.66 Å, 1 Au at 2.75 Å and 3 In at 2.80, 3.21 and 3.34 Å. From it, that site's other neighbours are 2 Se at 3.23 and 4.35 Å. One Au lies 1.49 Å outwards and 1.14 Å sideways from a site of In, with 2 Se at 2.41 and 2.43 Å and 1 In at 2.75 Å.", "largest_moments_μB": ["In 0.28", "In 0.13", "Se 0.08", "In 0.08", "Se 0.07"], "Bader_charges_e": ["In +0.47", "Au -0.09"], "one_electron_levels_in_the_gap_eV": {"HSE06": ["1.24: up, filled, 60% on In, 39% on Se", "2.04: down, empty, 58% on In, 41% on Se"], "r²SCAN+rVV10 with spin–orbit coupling": ["1.10: filled", "1.67: empty"]}, "nearest_atoms": ["In 0.53 -0.81 1.01", "Au -0.53 0.81 2.96", "Se 0.44 3.01 3.07", "Se -1.95 -1.16 3.04", "Se 2.56 -1.08 2.69", "In 0.46 0.23 -1.59", "In -1.47 -3.29 1.41", "In 2.55 -3.43 1.45", "In -1.58 3.77 1.53", "In -3.67 0.17 1.51", "Se -3.65 2.56 2.69", "In 2.47 -3.32 -1.36", "In 2.44 3.66 1.46", "In -1.60 -3.29 -1.40", "In 4.49 0.16 1.39", "Se 0.48 -4.54 2.69"]}, {"charge": -1, "method": "HSE06", "net_spin_μB": 0, "structure": "One In lies 0.45 Å inwards and 1.15 Å sideways from a site of In, with 1 Se at 2.72 Å, 3 In at 2.80, 2.95 and 3.25 Å and 1 Au at 2.81 Å. From it, that site's other neighbours are 2 Se at 3.37 and 4.39 Å. One Au lies 1.50 Å outwards and 1.15 Å sideways from a site of In, with 2 Se at 2.42 Å and 1 In at 2.81 Å.", "Bader_charges_e": ["In +0.38", "Au -0.10"], "one_electron_levels_in_the_gap_eV": {"HSE06": ["0.04 (×2): filled, 66% on Se, 34% on In", "1.38: filled, 58% on In, 42% on Se"], "r²SCAN+rVV10 with spin–orbit coupling": ["0.05 (×4): filled", "1.28 (×2): filled"]}, "charge_correction_eV": 0.67, "nearest_atoms": ["In 0.38 -0.95 1.04", "Au -0.69 0.76 2.99", "Se 0.32 2.96 3.03", "Se -2.19 -1.14 3.21", "Se 2.49 -1.06 2.75", "In 0.39 0.40 -1.41", "In -1.50 -3.18 1.47", "In 2.43 -3.42 1.54", "In -3.79 0.16 1.56", "In -1.68 3.73 1.49", "Se -3.77 2.58 2.68", "In 2.32 -3.28 -1.28", "In 2.29 3.61 1.40", "In -1.78 -3.31 -1.32", "Se 0.38 -4.58 2.77", "In 4.37 0.14 1.40"]}], "lowest_neutral_shapes_of_the_search": [{"method": "r²SCAN+rVV10, roughly, in the small cell", "above_the_lowest_eV": 0.0, "net_spin_μB": 1, "structure": "One Au lies 0.26 Å beyond the sheet's outer plane of atoms, with 2 Se at 2.42 Å and 1 In at 2.69 Å. Of the host's atoms, these have drawn together: In–In from 4.01 to 3.16 Å. Of the host's atoms, these have drawn apart: In–Se from 2.64 to 3.28 Å and In–Se from 2.64 to 4.19 Å."}, {"method": "r²SCAN+rVV10, roughly, in the small cell", "above_the_lowest_eV": 0.46, "net_spin_μB": 1, "structure": "One Au lies 1.69 Å beyond the sheet's outer plane of atoms, in a hollow, with 3 Se at 2.80 and 2.84 (×2) Å."}], "run_times": ["r²SCAN+rVV10 single point in our DFT code (36 atoms): 12 s on 4 vCPUs (AMD EPYC).", "r²SCAN+rVV10 rough relaxations of the search, up to eight in turn, in our DFT code, 16 runs (37 atoms): 53 to 5,862 s each on 4 vCPUs (AMD EPYC, Intel Xeon).", "relaxations with a learned potential, and not DFT (37 atoms): 9 s on one shared H100.", "relaxations with the learned potential PET-MAD, and not DFT (37 atoms): 111 s on 16 vCPUs (AMD EPYC).", "r²SCAN+rVV10 single point in our DFT code, 5 runs (144 to 145 atoms): 79 to 228 s each on 16 vCPUs (AMD EPYC).", "r²SCAN+rVV10 relaxation in our DFT code, 9 runs (145 atoms): 157 to 1,031 s each on 16 vCPUs (AMD EPYC, Intel Xeon).", "HSE06 single point in our DFT code (144 atoms): 15 s on one H200.", "HSE06 relaxation in our DFT code, 3 runs (145 atoms): 515 to 758 s each on 16 vCPUs (AMD EPYC, Intel Xeon).", "HSE06 relaxation in our DFT code, 3 runs (145 atoms): 18 to 29 s each on one H100.", "HSE06 relaxation in our DFT code, 3 runs (145 atoms): 18 to 23 s each on one H200.", "HSE06 search for a lower electronic state in our DFT code, 3 runs (145 atoms): 55 to 59 s each on one H200.", "r²SCAN+rVV10 search for a lower electronic state in our DFT code, 2 runs (145 atoms): 368 to 474 s each on 16 vCPUs (AMD EPYC).", "screened hybrid single point in our DFT code (144 atoms): 53 s on one H200.", "screened hybrid single point with a search for a lower electronic state in our DFT code, 3 runs (145 atoms): 79 to 165 s each on one H200.", "rev-vdW-DF2 single point in our DFT code (144 atoms): 48 s on 16 vCPUs (AMD EPYC).", "rev-vdW-DF2 relaxation with a search for a lower electronic state in our DFT code, 3 runs (145 atoms): 150 to 377 s each on 16 vCPUs (AMD EPYC).", "r²SCAN+rVV10 spin–orbit single point in our DFT code (144 atoms): 18 s on one H200.", "r²SCAN+rVV10 spin–orbit single point with a search for a lower electronic state in our DFT code, 3 runs (145 atoms): 27 to 49 s each on one H200.", "r²SCAN+rVV10 search for a lower electronic state in our DFT code, in which at least one calculation stopped for want of memory (145 atoms): 286 s on 16 vCPUs (AMD EPYC).", "r²SCAN+rVV10 search for a lower electronic state in our DFT code (145 atoms): 19 s on one H200."]}